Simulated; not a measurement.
{"formula": "Sr2TaN3", "space_group": "Cmc2_1", "property": "point defect", "of": {"defect": "N vacancy", "site": ["N", "8b", 0.1366, 0.198, 0.5318]}, "method": {"name": "DD-RSH-CAM supercell at one k-point, with the atoms held where r²SCAN left them after a search in PBEsol, and corrected for its size", "program": "VASP 6.6.1, with our DFT code for the band gap and the permittivities, and pydefect 0.10.1 for the correction", "known_error": "Seven anion vacancies' levels were 0.2 eV from measured ones on average."}, "notes": ["Charges from +3 to −1 were calculated, in a supercell of 72 atoms whose images lie 11.2 Å apart. There, at one mean-value k-point, away from Γ, VASP relaxed nine defect structures with PBEsol, and then, with r²SCAN, the best at each charge that the defect held. A relaxation stops, often at its first step in the second functional, once it is predicted to gain under 4 meV more in the first or 8 meV in the second, and that gain is counted. One that runs out of steps may have up to 50 meV left. The size correction (after Kumagai and Oba) uses a static permittivity of 9.3 to 12.9 by axis. Of two sites it is on the one that is lowest at a charge of +3, by 0.54 eV in PBEsol. Its other charges were started only there, and on another site its levels may differ.", "Each charge's spin was chosen at a k-point that splits degenerate levels, and in PBEsol unless another came close there, so a higher one may be the true one.", "The remaining notes are on the crystal's structure and ground state.", "The gap in r²SCAN is typically 20 to 30% too narrow, by our tests."], "caution": "Some of these results are doubtful; see the notes after them.", "structure": {"cell": {"a": 11.783, "b": 6.869, "c": 5.579}, "sites": [["Sr", "8b", 0.1612, 0.1703, 0], ["Ta", "4a", 0, 0.345, 0.4732], ["N", "4a", 0, 0.3933, 0.1271], ["N", "8b", 0.1366, 0.198, 0.5318]], "relaxed_in": "r²SCAN", "starting_structure": "a guess, made by putting other elements into another crystal's structure, and relaxing or resizing it with learned potentials"}, "values": {"host_band_gap_eV": 3.88, "stable_charges": [2, 1, 0, -1], "further_charges_may_be_stable": true, "transition_levels": [{"charges": "+2/+1", "above_valence_band_eV": 0.89, "below_conduction_band_eV": 2.99}, {"charges": "+1/0", "above_valence_band_eV": 3.26, "below_conduction_band_eV": 0.61}, {"charges": "0/-1", "above_valence_band_eV": 3.76, "below_conduction_band_eV": 0.11}]}, "ground_state": {"method": "r²SCAN", "program": "our DFT code", "energy_above_hull_meV_per_atom": 0, "magnetic_order": "none"}, "notes_on_the_results": {"notes": ["VASP then ran DD-RSH-CAM on five of the defect's structures and on the perfect cell, with the atoms held. Those are the states that were stable in r²SCAN or might become so, and the hybrid hasn't tested any other charge. The valence-band top is the perfect cell's highest level, moved by r²SCAN's step from its k-point to the true top, and the gap of 3.9 eV is DD-RSH-CAM's by our DFT code. These values leave out spin–orbit coupling, which hardly changes the ground state's gap. DD-RSH-CAM's share of exact exchange falls from 100% at short range to 20% at long range, which is the inverse of the crystal's electronic permittivity, and is half way between at 0.4 Å. Where a band edge is made of d levels whose shell isn't full, DD-RSH-CAM's gap can be far too wide: by 1 to 3 eV in the monoxides from MnO to NiO (Liu et al., 2020, J. Phys.: Condens. Matter 32, 015502). In our tests it is 0.7 eV too wide in TiO₂, whose shell is empty, and in LiCoO₂, whose cobalt has no moment, it is 6.5 eV where HSE06 gives 4.2.", "As the Fermi level rises through the gap, the defect's charge goes from +2 to +1, then 0, then −1. (+2/+1) lies 0.89 eV above the valence-band top and 2.99 eV below the conduction-band bottom. (+1/0) lies 3.26 eV above the valence-band top and 0.61 eV below the conduction-band bottom. (0/−1) lies 3.76 eV above the valence-band top and 0.11 eV below the conduction-band bottom.", "Counting from the valence-band top, the study from r²SCAN's energies, in HSE06's gap of 3.3 eV, has (+2/+1) at 0.52 eV; (+1/0) at 2.52 eV. That puts (+2/+1) 2.77 eV and (+1/0) 0.76 eV below HSE06's conduction-band bottom. That study's energy at a charge of 0 isn't plain r²SCAN's, whose self-interaction tends to spread a carrier. The trapped electron's energy is taken from its orbital, as calculated in the same structure without that carrier. Not all of that study's levels are settled.", "At a charge of +2, with one unpaired electron and 62% of the atoms' spin on one Ta, its nearest Ta (at first 1.93 Å away) moves about 0.05 Å outwards. At a charge of +1, its nearest Ta (at first 1.93 Å away) moves about 0.1 Å outwards. At a charge of 0, with one unpaired electron and 51% of the atoms' spin on one Ta, its nearest Ta (at first 1.93 Å away) moves about 0.05 Å outwards. At a charge of −1, with two unpaired electrons and 50% of the atoms' spin on one Ta, its nearest Ta (at first 1.93 Å away) moves by under 0.05 Å on average.", "At a charge of +2, DD-RSH-CAM leaves a force of 0.9 eV/Å, net of any in the perfect cell, on an atom, so that state might gain up to some tenths of an eV by relaxing. With self-interaction taken out, the study in r²SCAN traps an electron 0.76 eV from the conduction-band bottom, at a charge of 0. Methods can differ by half an eV or more on such a carrier, even on one structure.", "No starting structure put a second electron into the first one's distortion, so a state with two may lie lower than any here, which would deepen its level or add one.", "The level (0/−1) lies so near the conduction-band bottom that the charge −1 may not be stable."]}, "run_times": {"this_property": ["Our DFT code, r²SCAN DFPT permittivity and Born charges with their ground state (12 atoms, 72 k-points, further k-points of its own for the field's response): 15 s on 16 vCPUs (AMD EPYC).", "Our DFT code, RPA@r²SCAN dielectric matrix at one q-point with its ground state (12 atoms, 4 k-points, 942 empty bands, 150 eV screening cutoff): 25 s on 16 vCPUs (Intel Xeon).", "Our DFT code, DD-RSH-CAM single point (12 atoms, 48 k-points): 82 s on 16 vCPUs (Intel Xeon).", "Our DFT code, r²SCAN single point (12 atoms, 48 k-points): 14 s on 4 vCPUs (Intel Xeon).", "Our DFT code, HSE06 single point (12 atoms, 48 k-points): 53 s on 16 vCPUs (Intel Xeon).", "Our DFT code, r²SCAN single point with band energies (12 atoms, 90 k-points, bands at 4 k-points): 20 s on 4 vCPUs (Intel Xeon).", "Our DFT code, r²SCAN DFPT Γ-point phonons, permittivity and Born charges with their ground state (12 atoms, 72 k-points, further k-points of its own for the field's response): 28 s on 16 vCPUs (AMD EPYC).", "pydefect, finite-size charge corrections, 17 runs: 2 to 3 s each on 4 vCPUs, summing to 36 s.", "Its runs, timed or not, include those on the perfect crystal, and the semilocal search for the defect's structures."]}}